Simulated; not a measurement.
{"formula": "Yb2Ni12P7", "space_group": "P-6", "property": "a calculation that gave no result", "of": "relaxed structure and ground state", "method": {"name": "r²SCAN", "program": "VASP 6.6.1", "in_general": "The crystal is relaxed with density functional theory in VASP, a plane-wave PAW code, using r²SCAN, a meta-GGA functional, with spin. DFT starts from a learned potential's guess (PET-MAD or PET-OMat) where that lies near the starting structure, and from the starting structure too where the guess goes far. A few collinear magnetic orders are tried wherever a moment survives, and the relaxation keeps the starting symmetry unless such an order lowers it. All this is at 0 K, for perfectly ordered crystals, without zero-point energy, spin–orbit coupling, a Hubbard U or long-range dispersion forces. VASP gives the energies, forces and stresses, and our own optimiser moves the atoms and the cell, with the stress corrected for the finite cutoff."}, "notes": ["Its times may leave out other runs that it had begun."], "structure": {"relaxed_in": null, "starting_structure": "a calculated one from the Materials Project", "before_relaxation": {"space_group": "P-6", "cell": {"a": 9.016, "c": 3.658}, "sites": [["Yb", "1a", 0, 0, 0], ["Yb", "1d", "1/3", "2/3", 0.5], ["Ni", "3j", 0.1019, 0.394, 0], ["Ni", "3j", 0.3903, 0.2104, 0], ["Ni", "3k", 0.0469, 0.764, 0.5], ["Ni", "3k", 0.5464, 0.1195, 0.5], ["P", "1e", "2/3", "1/3", 0], ["P", "3j", 0.0746, 0.6274, 0], ["P", "3k", 0.2617, 0.0375, 0.5]]}}, "notes_on_the_results": {"notes": ["The electrons did not reach self-consistency."]}, "run_times": {"this_calculation": ["VASP, r²SCAN single point (21 atoms, 20 k-points, spin-polarised, light settings): 3.8 h on 4 vCPUs (AMD EPYC).", "The learned potential PET-OMat, finite-difference Hessian to precondition DFT's relaxation (21 atoms): 18 s on 4 vCPUs (AMD EPYC).", "VASP, r²SCAN relaxation, with its SCF unconverged, 2 runs (21 atoms, 128 k-points, spin-polarised): 5.4 to 5.8 h each on 16 vCPUs (AMD EPYC).", "VASP, check of an input that wasn't run, unfinished: 2 s on 16 vCPUs (AMD EPYC).", "Together these used 195 vCPU-hours."]}}